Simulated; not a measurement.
{"formula": "Na2B8O13", "space_group": "P2_1/c", "property": "relaxed structure and ground state", "method": {"name": "BEEF-vdW", "program": "VASP 6.6.1", "in_general": "The crystal is relaxed with density functional theory in VASP, a plane-wave PAW code, using BEEF-vdW, a nonlocal van der Waals functional that was trained on molecules, solids and surfaces, with spin. DFT starts from a learned potential's guess (PET-MAD or PET-OMat) where that lies near the starting structure, and from the starting structure too where the guess goes far. A few collinear magnetic orders are tried wherever a moment survives, and the relaxation keeps the starting symmetry unless such an order lowers it. All this is at 0 K, for perfectly ordered crystals, without zero-point energy, spin–orbit coupling or a Hubbard U. VASP gives the energies, forces and stresses, and our own optimiser moves the atoms and the cell, with the stress corrected for the finite cutoff."}, "structure": {"cell": {"a": 8.56, "b": 18.023, "c": 6.624, "beta": 94.1}, "sites": [["Na", "4e", 0.0456, 0.1391, 0.4267], ["Na", "4e", 0.4183, 0.6006, 0.4583], ["B", "4e", 0.0163, 0.6735, 0.5099], ["B", "4e", 0.1905, 0.0814, 0.9466], ["B", "4e", 0.2019, 0.0116, 0.6014], ["B", "4e", 0.2403, 0.2151, 0.924], ["B", "4e", 0.2579, 0.5061, 0.7485], ["B", "4e", 0.2567, 0.7444, 0.9768], ["B", "4e", 0.3158, 0.6079, 0.9963], ["B", "4e", 0.4786, 0.2031, 0.4497], ["O", "4e", 0.0423, 0.1054, 0.0349], ["O", "4e", 0.0775, 0.2281, 0.9099], ["O", "4e", 0.1521, 0.0631, 0.7317], ["O", "4e", 0.1664, 0.6918, 0.4633], ["O", "4e", 0.1854, 0.0333, 0.3965], ["O", "4e", 0.2031, 0.674, 0.9756], ["O", "4e", 0.2574, 0.5576, 0.1492], ["O", "4e", 0.2706, 0.0208, 0.0577], ["O", "4e", 0.3022, 0.147, 0.9492], ["O", "4e", 0.3217, 0.219, 0.4123], ["O", "4e", 0.3257, 0.5735, 0.7966], ["O", "4e", 0.4173, 0.74, 0.4897], ["O", "4e", 0.4719, 0.6331, 0.0759]], "relaxed_in": "BEEF-vdW", "starting_structure": "a measured one from the Crystallography Open Database", "before_relaxation": {"space_group": "P2_1/c", "cell": {"a": 8.429, "b": 17.796, "c": 6.542, "beta": 96.49}, "sites": [["Na", "4e", 0.0367, 0.1374, 0.4181], ["Na", "4e", 0.4234, 0.5994, 0.459], ["B", "4e", 0.0231, 0.6733, 0.5148], ["B", "4e", 0.1859, 0.0818, 0.9384], ["B", "4e", 0.199, 0.0115, 0.5938], ["B", "4e", 0.2327, 0.216, 0.9183], ["B", "4e", 0.2561, 0.5058, 0.7429], ["B", "4e", 0.2626, 0.7448, 0.9731], ["B", "4e", 0.3181, 0.6079, 0.9918], ["B", "4e", 0.4724, 0.2023, 0.4463], ["O", "4e", 0.0363, 0.1046, 0.0232], ["O", "4e", 0.0693, 0.2287, 0.9068], ["O", "4e", 0.1474, 0.0622, 0.7236], ["O", "4e", 0.171, 0.691, 0.4608], ["O", "4e", 0.1824, 0.0334, 0.3888], ["O", "4e", 0.2062, 0.6745, 0.969], ["O", "4e", 0.2563, 0.5578, 0.1435], ["O", "4e", 0.2702, 0.0218, 0.0526], ["O", "4e", 0.2964, 0.148, 0.9417], ["O", "4e", 0.3143, 0.2179, 0.403], ["O", "4e", 0.3257, 0.573, 0.7921], ["O", "4e", 0.4237, 0.7405, 0.4891], ["O", "4e", 0.4761, 0.6324, 0.0766]]}}, "values": {"volume_Å3_per_atom": 11.08, "density_g_per_cm3": 2.22, "formation_energy_eV_per_atom": -2.396, "band_gap_eV": 5.59, "least_direct_gap_eV": 5.59, "magnetic_order": "none"}, "measured": ["The calculation began from the structure of COD 8103738 (Zeitschrift fuer Kristallographie (149,1979-) 217 444 2002)."], "notes_on_the_results": {"notes": ["Relaxed Na₂B₈O₁₃: space group P2_1/c, 92 atoms in the primitive cell, 11.08 Å³ per atom, 2.22 g/cm³", "Neighbours: Na1 has 7 O at 2.27 to 2.99 Å [1 more O at 3.19 Å]. Na2 has 8 O at 2.48 to 3.04 Å. B1, B3, B4, B5, B6 and B8 have 3 O at 1.34 to 1.41 Å. B2 and B7 have 4 O at 1.46 to 1.53 Å. O1, O2, O3, O11, O12 and O13 have 2 B at 1.35 to 1.50 Å (117 to 135° apart) and 1 Na at 2.41 to 2.67 Å. O4 and O10 have 2 B at 1.38 Å (131 to 135° apart) and 1 Na at 2.71 to 2.77 Å. O5 has 2 B at 1.39 and 1.41 Å (121° apart) and 1 Na at 2.27 Å. O6 and O9 have 2 B (1 at 1.34 to 1.35 and 1 at 1.52 to 1.53 Å) (118 to 121° apart) and 1 Na at 2.35 to 2.57 Å. O7 and O8 have 2 B at 1.37 to 1.47 Å (122 to 132° apart) and 2 Na (1 at 2.51 to 2.63 and 1 at 2.99 to 3.04 Å). The shortest Na–B distance is 2.86 Å and Na–Na 3.91 Å.", "Formation energy: −2.396 eV per atom, from bcc Na (space group Im-3m), α-rhombohedral B (space group R-3m) and O₂ molecules.", "Magnetism: no moments survive from a start with parallel spins.", "Band gap (BEEF-vdW): 5.59 eV, direct, at Γ."]}, "run_times": {"this_calculation": ["The learned potential PET-MAD, first guess at the structure, which DFT may not use (92 atoms): 47 s on 4 vCPUs (AMD EPYC).", "VASP, BEEF-vdW single point, 2 runs (92 atoms): 9.8 min (6 k-points, spin-polarised, light settings) and 22 min (24 k-points) on 32 vCPUs.", "The learned potential PET-OMat, finite-difference Hessian to precondition DFT's relaxation (92 atoms): 56 s on 4 vCPUs (AMD EPYC).", "VASP, BEEF-vdW relaxation (92 atoms, 6 k-points, 8 steps): 33 min on 32 vCPUs (AMD EPYC).", "VASP, BEEF-vdW single point with band energies (92 atoms, 12 k-points, bands at 39 k-points): 44 min on 32 vCPUs (AMD EPYC).", "Together these used 58 vCPU-hours."]}}